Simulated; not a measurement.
{"formula": "Rb2Na2OsO6", "space_group": "C2/m", "property": "electric field gradients and quadrupole couplings", "method": {"name": "r²SCAN", "program": "dft", "known_error": "These runs use's own PAW data, which differ from the ground state's."}, "notes": ["The gradients are for atoms at rest. Vzz is the tensor's principal value of largest size. A coupling is the size of eQVzz/h, for the isotope's tabulated quadrupole moment Q (Stone, IAEA, INDC(NDS)-0833, 2021). A site's number counts its element's sites in the structure's order.", "Spin–orbit coupling is left out, which can move the gradients at and beside Os. In our tests it moved some heavy elements' by next to nothing, and Bi's in Bi₂Se₃ by over half.", "We haven't compared a gradient at Os with measurement, so the known error doesn't cover it.", "The remaining notes are on the crystal's structure and ground state.", "The gap in r²SCAN is typically 20 to 30% too narrow, by our tests."], "structure": {"cell": {"a": 5.923, "b": 9.668, "c": 6.625, "beta": 109.32}, "sites": [["Rb", "4g", 0, 0.1803, 0], ["Na", "4h", 0, 0.3396, 0.5], ["Os", "2c", 0, 0, 0.5], ["O", "4i", 0.1984, 0, 0.3326], ["O", "8j", 0.1897, 0.1361, 0.6716]], "relaxed_in": "r²SCAN", "starting_structure": "a calculated one from the Alexandria database"}, "values": {"sites": {"Rb": {"Vzz_1e21_V_per_m2": -8.76, "asymmetry": 0.41, "isotope": "87Rb", "quadrupole_coupling_size_MHz": 28.3, "highest_NQR_line_MHz": 14.5}, "Na": {"Vzz_1e21_V_per_m2": 1.02, "asymmetry": 0.06, "isotope": "23Na", "quadrupole_coupling_size_MHz": 2.57, "highest_NQR_line_MHz": 1.29}, "Os": {"Vzz_1e21_V_per_m2": 3.75, "asymmetry": 0.38, "Vzz_axis": "at 78° to its shortest bond (to O)", "isotope": "189Os", "quadrupole_coupling_size_MHz": 77.9, "highest_NQR_line_MHz": 39.9}, "O1": {"Vzz_1e21_V_per_m2": 3.21, "asymmetry": 0.04, "isotope": "17O", "quadrupole_coupling_size_MHz": 1.99, "highest_NQR_line_MHz": 0.595}, "O2": {"Vzz_1e21_V_per_m2": 2.38, "asymmetry": 0.42, "isotope": "17O", "quadrupole_coupling_size_MHz": 1.47, "highest_NQR_line_MHz": 0.428}}}, "ground_state": {"method": "r²SCAN", "program": "dft", "energy_above_hull_meV_per_atom": 32, "magnetic_order": "none"}, "notes_on_the_results": {"notes": ["By Löwdin's projections in the DFT code, Os's d orbitals hold 5.37 electrons, and dxy + dx²−y² − (dxz + dyz)/2 − dz² is 0.00, with z along the axis of Vzz. These counts move charge from anions to cations, so they compare only between sites with like neighbours, and to about 0.03 electron. A positive imbalance makes Vzz more positive, but uneven p orbitals, which aren't counted, often outweigh it."]}, "run_times": {"this_property": ["r²SCAN single point with electric field gradients (11 atoms, 245 k-points): 27 s on 4 vCPUs (Intel Xeon).", "r²SCAN single point (11 atoms, 245 k-points): 31 s on 4 vCPUs (Intel Xeon).", "Together these used 3.9 vCPU-minutes."]}}